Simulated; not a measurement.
{"formula": "TaCrFe4", "space_group": "P-3m1", "property": "electric field gradients and quadrupole couplings", "method": {"name": "r²SCAN", "program": "dft", "known_error": "In our tests on 74 crystals, none a known magnet or with a U, 83 quadrupole couplings lay typically 10% from the measured ones, but small ones can be far off, and in four salts with nearly degenerate d orbitals Fe's Mössbauer splittings were mostly 1.6 to 3 times too large."}, "notes": ["The gradients are for atoms at rest. Vzz is the tensor's principal value of largest size. A coupling is the size of eQVzz/h, for the isotope's tabulated quadrupole moment Q (Stone, IAEA, INDC(NDS)-0833, 2021). A site's number counts its element's sites in the structure's order.", "Spin–orbit coupling is left out, which can move the gradients at and beside Ta. In our tests it moved some heavy elements' by next to nothing, and Bi's in Bi₂Se₃ by over half.", "At Ta, Fe1, Fe2 and Fe3, a coarser mesh of k-points may change the gradient by up to a quarter, or by 0.04 × 10²¹ V/m² where it is small.", "The gradients are those of the magnetic state, whose order, uneven filling of the orbitals or slight distortion can give a site a gradient or an asymmetry that the structure's symmetry forbids. Where it makes a site's atoms differ, the largest is given. An NQR line leaves out the hyperfine field of that order, which would split it.", "The remaining notes are on the crystal's structure and ground state.", "r²SCAN puts the magnetic metals Cr, Fe and Co too low in energy beside many of their compounds, so one that has been made can seem unstable, most of all where that element is among its competing phases.", "r²SCAN can give a metal moments that are too large, or that the real one lacks, and can choose the wrong order."], "structure": {"cell": {"a": 4.829, "c": 7.842}, "sites": [["Ta", "2d", "1/3", "2/3", 0.0614], ["Cr", "2d", "1/3", "2/3", 0.4417], ["Fe", "1a", 0, 0, 0], ["Fe", "1b", 0, 0, 0.5], ["Fe", "6i", 0.1689, 0.8311, 0.7488]], "relaxed_in": "r²SCAN", "starting_structure": "a guess, made by putting other elements into another crystal's structure, and relaxing or resizing it with learned potentials"}, "values": {"sites": {"Ta": {"Vzz_1e21_V_per_m2": 7.01, "asymmetry": 0.0, "isotope": "181Ta", "quadrupole_coupling_size_MHz": 537, "highest_NQR_line_MHz": 115}, "Cr": {"Vzz_1e21_V_per_m2": -1.05, "asymmetry": 0.0, "Vzz_axis": "along c (towards a neighbouring Ta)", "isotope": "53Cr", "quadrupole_coupling_size_MHz": 3.82, "highest_NQR_line_MHz": 1.91}, "Fe1": {"Vzz_1e21_V_per_m2": -5.19, "asymmetry": 0.0}, "Fe2": {"Vzz_1e21_V_per_m2": -10.6, "asymmetry": 0.0}, "Fe3": {"Vzz_1e21_V_per_m2": -6.21, "asymmetry": 0.39}}}, "ground_state": {"method": "r²SCAN", "program": "dft", "energy_above_hull_meV_per_atom": 124, "magnetic_order": "ferrimagnetic"}, "notes_on_the_results": {"notes": ["By Löwdin's projections, Cr's d orbitals hold 4.93 electrons, and dxy + dx²−y² − (dxz + dyz)/2 − dz² is −0.01, with z along the axis of Vzz. These counts move charge from anions to cations, so they compare only between sites with like neighbours, and to about 0.03 electron. A positive imbalance makes Vzz more positive, but uneven p orbitals, which aren't counted, often outweigh it."]}, "run_times": {"this_property": ["r²SCAN single point with electric field gradients, 2 runs (12 atoms, spin-polarised): 41 s (700 k-points) and 82 s (1,352 k-points) on 16 vCPUs (Intel Xeon).", "r²SCAN single point (12 atoms, 700 k-points, spin-polarised): 62 s on 16 vCPUs (Intel Xeon).", "Together these used 49 vCPU-minutes."]}}